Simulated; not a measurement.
{"formula": "La2Ag3Al", "space_group": "Fmmm", "property": "electric field gradients and quadrupole couplings", "method": {"name": "r²SCAN", "program": "dft", "known_error": "In our tests on 74 crystals, 83 quadrupole couplings of various elements lay typically 10% from the measured ones, and within 25% four times in five, though small ones can be far off."}, "notes": ["The gradients are for atoms at rest. Vzz is the tensor's principal value of largest size. A coupling is the size of eQVzz/h, for the isotope's tabulated quadrupole moment Q (Stone, IAEA, INDC(NDS)-0833, 2021). A site's number counts its element's sites in the structure's order."], "caution": "Some of these results are doubtful; see the notes after them.", "structure": {"cell": {"a": 7.418, "b": 9.535, "c": 16.648}, "sites": [["La", "8f", 0.25, 0.25, 0.25], ["La", "8g", 0.2393, 0, 0], ["Ag", "8i", 0, 0, 0.1713], ["Ag", "16m", 0, 0.2414, 0.4152], ["Al", "8i", 0, 0, 0.3342]], "relaxed_in": "r²SCAN", "starting_structure": "a calculated one from the Alexandria database"}, "values": {"sites": {"La1": {"Vzz_1e21_V_per_m2": 6.19, "asymmetry": 0.4, "isotope": "139La", "quadrupole_coupling_size_MHz": 30.8, "highest_NQR_line_MHz": 6.5}, "La2": {"Vzz_1e21_V_per_m2": 8.76, "asymmetry": 0.43, "isotope": "139La", "quadrupole_coupling_size_MHz": 43.7, "highest_NQR_line_MHz": 9.18}, "Ag1": {"Vzz_1e21_V_per_m2": 9.15, "asymmetry": 0.63}, "Ag2": {"Vzz_1e21_V_per_m2": 14.3, "asymmetry": 0.43}, "Al": {"Vzz_1e21_V_per_m2": 3.14, "asymmetry": 0.17, "Vzz_axis": "along a", "isotope": "27Al", "quadrupole_coupling_size_MHz": 11.1, "highest_NQR_line_MHz": 3.32}}}, "ground_state": {"method": "r²SCAN", "program": "dft", "energy_above_hull_meV_per_atom": 45, "magnetic_order": "none"}, "notes_on_the_results": {"notes": ["By Löwdin's projections, Al's p orbital along the axis of Vzz holds 0.75 electrons, and the two across it 0.90 each on average. These counts move charge from anions to cations, so they compare only between sites with like neighbours, and to about 0.03 electron. In our tests an imbalance of under 0.2 electron followed the gradient poorly.", "At La1, La2, Ag1 and Ag2, a coarser mesh of k-points may change the gradient by up to a quarter, or by 0.04 × 10²¹ V/m² where it is small.", "The remaining notes are on the crystal's structure and ground state.", "Another structure of this formula, one built by analogy with a form of Sm₂Ag₃Al, in space group Cm, lies 29 meV per atom below the crystal."]}, "run_times": {"this_property": ["r²SCAN single point with electric field gradients, 2 runs (12 atoms): 18 s (320 k-points) and 38 s (720 k-points) on 16 vCPUs (Intel Xeon).", "r²SCAN single point (12 atoms, 320 k-points): 40 s on 16 vCPUs (Intel Xeon).", "Together these used 26 vCPU-minutes."]}}